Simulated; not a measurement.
{"formula": "W2SeS3", "space_group": "Pm", "property": "relaxed structure and formation energy", "method": {"name": "r²SCAN+rVV10", "program": "our DFT code", "known_error": "On layered crystals in our tests, it missed measured formation enthalpies by 0.08 eV per atom and volumes by 1.9% on average. Its competing phases and elements may have used one too. Put on one zero, their energies agreed within 0.13 meV per atom in nine of ten, but about one magnetic run in fifty ended in another state."}, "notes": ["A learned potential took the relaxation's first steps, and DFT finished it. No distortion of lower symmetry was looked for, except any that an order of spins or orbitals brings, so the crystal may be unstable against one.", "The values with spin–orbit coupling rest on a further run, with no atom moved. All the others leave it out. In our tests on six compounds, our DFT code and VASP differed by 0.01 eV per atom on average in the coupling's effect on the formation energy.", "The hull is built from a list of measured and predicted phases of these elements, in the same method. Most of those were relaxed by a learned potential and then loosely by DFT, which in a few left the potential's cell as it was.", "In our tests the cohesive energies of 22 transition metals missed by 0.4 eV per atom on average, and a compound carries its elements' errors in proportion.", "A label such as W1 counts that element's sites, in the structure's order.", "The formation energy is relative to bcc W, trigonal Se and orthorhombic S₈.", "The gap in r²SCAN+rVV10 is typically 20 to 30% too narrow, by our tests.", "With spin–orbit coupling a gap in r²SCAN+rVV10 is usually too narrow, so it needn't be nearer the real one than the gap without."], "caution": "Some of these results are doubtful; see the notes after them.", "values": {"formation_energy_eV_per_atom": -0.837, "energy_above_hull_meV_per_atom": 3, "cohesive_energy_eV_per_atom": 5.62, "band_gap_eV": 1.12, "gap_is_direct": false, "least_direct_gap_eV": 1.76, "density_g_per_cm3": 8.01, "volume_Å3_per_atom": 18.77, "magnetic_order": "none", "formation_energy_with_spin_orbit_eV_per_atom": -0.813, "band_gap_with_spin_orbit_eV": 0.99, "least_direct_gap_with_spin_orbit_eV": 1.44, "dimensions_of_bonding": 2, "is_polar": true, "nearest_neighbours_Å": {"W–S": 2.4, "W–Se": 2.53}, "neighbours": {"W1": "5 S at 2.41 Å, 1 Se at 2.53 Å and 6 W (2 at 3.18, 2 at 3.20 and 2 at 3.23 Å) [WS₅Se trigonal prism]", "W2": "4 S (1 at 2.40 and 3 at 2.41 Å), 2 Se at 2.53 Å and 6 W (2 at 3.18, 2 at 3.20 and 2 at 3.23 Å) [WS₄Se₂ trigonal prism]", "Se": "3 W at 2.53 Å", "S1": "3 W at 2.41 Å", "S2": "3 W at 2.41 Å", "S3": "3 W (1 at 2.40 and 2 at 2.41 Å)"}, "lowest_mixture_of_other_formulas": [{"formula": "WS2", "space_group": "P6_3/mmc", "share_of_atoms": 0.75, "formation_energy_eV_per_atom": -0.916, "structure_is_from": "the Materials Project"}, {"formula": "WSe2", "space_group": "P6_3/mmc", "share_of_atoms": 0.25, "formation_energy_eV_per_atom": -0.614, "structure_is_from": "the Materials Project"}], "energy_above_that_mixture_meV_per_atom": 3}, "structure": {"cell": {"a": 5.544, "b": 3.204, "c": 7.343, "beta": 120.31}, "sites": [["W", "1a", 0, 0, 0], ["W", "1b", 0.4943, 0.5, 0.9994], ["Se", "1a", 0.8442, 0, 0.2696], ["S", "1a", 0.5032, 0, 0.758], ["S", "1b", -0.0016, 0.5, 0.7539], ["S", "1b", 0.3274, 0.5, 0.2443]], "relaxed_in": "r²SCAN+rVV10", "before_relaxation": {"source": "a calculated one from the Open Quantum Materials Database", "space_group": "Pm", "cell": {"a": 5.563, "b": 3.215, "c": 9.887, "beta": 106.25}, "sites": [["W", "1a", 0, 0, 0], ["W", "1b", 0.4946, 0.5, 0.9998], ["Se", "1a", 0.756, 0, 0.1829], ["S", "1a", 0.5829, 0, 0.838], ["S", "1b", 0.0812, 0.5, 0.8347], ["S", "1b", 0.246, 0.5, 0.1643]]}}, "notes_on_the_results": {"notes": ["The crystal's relaxation moved far from the starting structure.", "Through its 1 Se and 5 S, W1 shares edges with 6 W. Through its 2 Se and 4 S, W2 shares edges with 6 W.", "The strongest bonds, judged by their lengths, form layers, and the shortest contact between those is Se–S at 3.59 Å.", "Another structure of this formula, one from the Materials Project in space group P3m1, lies 24 meV per atom above the crystal.", "No moments survive from a start with parallel spins.", "The band gap is indirect, from the zone-boundary point k = (0, 0, 0.5) to a point near k = (0, 0.36, 0). The least direct gap lies at a point near k = (0, 0.34, 0). Here k is in the reciprocal axes of the conventional cell."]}, "run_times": {"relaxation_and_ground_state": ["The learned potential PET-MAD, first guess at the structure, which DFT may not use (6 atoms): 13 s on 4 vCPUs (Intel Xeon).", "Our DFT code, r²SCAN+rVV10 single point, 2 runs (6 atoms): 4 s (48 k-points) and 13 s (60 k-points, spin-polarised) on 4 vCPUs (AMD EPYC).", "Our DFT code, r²SCAN+rVV10 relaxation, 2 runs (6 atoms): 13 s (72 k-points, 6 steps) and 23 s (60 k-points, 13 steps) on 4 vCPUs (AMD EPYC).", "Our DFT code, r²SCAN+rVV10 relaxation (6 atoms, 320 k-points, 4 steps): 6 s on 16 vCPUs (AMD EPYC).", "Our DFT code, r²SCAN+rVV10 single point with band energies, 2 runs (6 atoms, 72 k-points): 6 s (bands at 40 k-points) and 10 s (bands at 165 k-points) on 4 vCPUs (AMD EPYC).", "Our DFT code, r²SCAN+rVV10+SOC single point with band energies (6 atoms, 48 k-points, bands at 16 k-points): 10 s on 4 vCPUs (AMD EPYC).", "Our DFT code, r²SCAN+rVV10+SOC single point with band energies (6 atoms, 48 k-points, with a search for the band edges over many further k-points): 11 s on 16 vCPUs (AMD EPYC).", "Together these used 11 vCPU-minutes."]}}